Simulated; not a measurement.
{"formula": "Cu2ZnSnS4", "space_group": "Pmn2_1", "property": "electric field gradients and quadrupole couplings", "method": {"name": "r²SCAN", "program": "dft", "known_error": "In our tests on 74 crystals, 83 quadrupole couplings of various elements lay typically 10% from the measured ones, and within 25% four times in five, though small ones can be far off."}, "notes": ["The gradients are for atoms at rest. Vzz is the tensor's principal value of largest size. A coupling is the size of eQVzz/h, for the isotope's tabulated quadrupole moment Q (Stone, IAEA, INDC(NDS)-0833, 2021). A site's number counts its element's sites in the structure's order.", "Spin–orbit coupling is left out, which can move the gradients at and beside Sn. In our tests it moved some heavy elements' by next to nothing, and Bi's in Bi₂Se₃ by over half.", "The remaining notes are on the crystal's structure and ground state.", "A real form can lie above another if it is made at high pressure or temperature. DFT can also misrank two forms, as r²SCAN puts rutile above anatase, and hcp Co above bcc.", "r²SCAN puts Cu's and Ag's filled d levels too high, so such a compound's gap is typically 0.6 to 1.1 eV too narrow, and can close."], "caution": "The crystal's structure or ground state is in some doubt; see the notes after the results.", "structure": {"cell": {"a": 7.606, "b": 6.615, "c": 6.305}, "sites": [["Cu", "4b", 0.2508, 0.1682, 0], ["Zn", "2a", 0, 0.3341, 0.4952], ["Sn", "2a", 0, 0.6639, 0.9957], ["S", "2a", 0, 0.3177, 0.8669], ["S", "2a", 0, 0.6711, 0.383], ["S", "4b", 0.2432, 0.1554, 0.3626]], "relaxed_in": "r²SCAN", "starting_structure": "a calculated one from the Materials Project"}, "values": {"sites": {"Cu": {"Vzz_1e21_V_per_m2": -1.42, "asymmetry": 0.55, "Vzz_axis": "at 50° to its shortest bond (to S)", "isotope": "63Cu", "quadrupole_coupling_size_MHz": 7.58, "highest_NQR_line_MHz": 3.97}, "Zn": {"Vzz_1e21_V_per_m2": 0.34, "asymmetry": 0.17, "isotope": "67Zn", "quadrupole_coupling_size_MHz": 0.989, "highest_NQR_line_MHz": 0.295}, "Sn": {"Vzz_1e21_V_per_m2": 1.26, "asymmetry": 0.3}, "S1": {"Vzz_1e21_V_per_m2": 10.6, "asymmetry": 0.47, "isotope": "33S", "quadrupole_coupling_size_MHz": 17.8, "highest_NQR_line_MHz": 9.19}, "S2": {"Vzz_1e21_V_per_m2": 11.3, "asymmetry": 0.36, "isotope": "33S", "quadrupole_coupling_size_MHz": 19.0, "highest_NQR_line_MHz": 9.72}, "S3": {"Vzz_1e21_V_per_m2": 10.5, "asymmetry": 0.3, "isotope": "33S", "quadrupole_coupling_size_MHz": 17.6, "highest_NQR_line_MHz": 8.91}}}, "ground_state": {"method": "r²SCAN", "program": "dft", "energy_above_hull_meV_per_atom": 10, "magnetic_order": "none"}, "notes_on_the_results": {"notes": ["By Löwdin's projections, Cu's d orbitals hold 9.80 electrons, and dxy + dx²−y² − (dxz + dyz)/2 − dz² is −0.02, with z along the axis of Vzz. These counts move charge from anions to cations, so they compare only between sites with like neighbours, and to about 0.03 electron. A positive imbalance makes Vzz more positive, but uneven p orbitals, which aren't counted, often outweigh it.", "The remaining notes are on the crystal's structure and ground state.", "Another structure of this formula, a measured one (COD 4328658) in space group I-4, lies 8 meV per atom below the crystal."]}, "run_times": {"this_property": ["r²SCAN single point with electric field gradients (16 atoms, 120 k-points): 17 s on 4 vCPUs (AMD EPYC).", "r²SCAN single point (16 atoms, 120 k-points): 27 s on 4 vCPUs (AMD EPYC).", "Together these used 2.9 vCPU-minutes."]}}